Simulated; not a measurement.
{"series": "on amorphous Ta₂O₅ with 4.7 OH per nm²: Ti(NMe₂)₄ loses one NMe₂ after another, the first as it arrives from the gas", "what_changes": "the number of ligands already lost", "about": "These values are gathered from the members' own records, and the series may have further members that aren't given here. A pair of members is compared in the methods that have both. The methods disagree on it if two put it in opposite orders, each by more than any stated margin, and it's otherwise too close to tell if one is within that margin. Signs are counted likewise. A percentage is null where the mean size is within the margin. Agreement between methods doesn't show that they're right.", "quantities": [{"quantity": "the reaction energy, in eV", "methods_and_checks": ["Plane-wave PAW DFT on slabs in the DFT code, with no zero-point terms. A learned potential proposed the structures, r²SCAN+rVV10 converged them, and any other method is a single point on those. This sort of step missed our check against measurements. Against 4 measured apparent activation energies, of silanes with silica's OH and of water with Al–CH₃, with zero-point terms added, r²SCAN+rVV10 was off by 0.27 eV on average (31% of their mean size), and too low in 2. On the same structures the error was 0.26 eV (30%) in HSE06-D3(BJ), 0.28 eV (33%) in rev-vdW-DF2, 0.48 eV (56%) in RPBE. Of 5 differences over 0.3 eV between those cases, r²SCAN+rVV10 had the right sign in 3, and was off by 0.45 eV (55%) on average. One reference was measured in supercritical CO₂, and one is our slope through two measured rates. No barrier of a metal precursor, or on a nitride, was checked. As a rough test of energies, one molecule's ligand exchanges in r²SCAN+rVV10 released this share of a whole cycle's measured heat, which includes the film's condensation: 72% for Al₂O₃. RPBE has no dispersion term, so can put a state that dispersion binds, as it does a large adsorbed molecule, far too high. The methods' agreement is therefore also counted without it."], "members": [{"member": "0", "note": "In RPBE another of its products lies lower. It lies at whichever site of one amorphous patch its own search chose, so a difference from another member can be that of their sites.", "r²SCAN+rVV10": -1.94, "HSE06-D3(BJ)": -1.93, "rev-vdW-DF2": -1.62, "RPBE": -0.08, "ωB97M-V": -1.9}, {"member": "1", "note": "It lies at whichever site of one amorphous patch its own search chose, so a difference from another member can be that of their sites.", "r²SCAN+rVV10": -0.18, "HSE06-D3(BJ)": -0.4, "rev-vdW-DF2": -0.32, "RPBE": -1.54, "ωB97M-V": -0.26}], "agreement": {"margin": 0.03, "all methods but RPBE": {"on_each_member's_sign": {"agree": 2, "disagree": 0}, "on_each_pair's_order": {"agree": 1, "disagree": 0}}, "all methods": {"on_each_member's_sign": {"agree": 2, "disagree": 0}, "on_each_pair's_order": {"agree": 0, "disagree": 1}}, "HSE06-D3(BJ) against r²SCAN+rVV10": {"on_each_member's_sign": {"agree": 2, "disagree": 0}, "on_each_pair's_order": {"agree": 1, "disagree": 0}, "mean_difference": -0.105, "mean_absolute_difference_as_percent_of_the_mean_size": 10.8, "mean_absolute_difference_in_changes_between_members_as_percent_of_their_mean_size": 13.1}, "rev-vdW-DF2 against r²SCAN+rVV10": {"on_each_member's_sign": {"agree": 2, "disagree": 0}, "on_each_pair's_order": {"agree": 1, "disagree": 0}, "mean_difference": 0.09, "mean_absolute_difference_as_percent_of_the_mean_size": 21.7, "mean_absolute_difference_in_changes_between_members_as_percent_of_their_mean_size": 26.1}, "ωB97M-V against r²SCAN+rVV10": {"on_each_member's_sign": {"agree": 2, "disagree": 0}, "on_each_pair's_order": {"agree": 1, "disagree": 0}, "mean_difference": -0.02, "mean_absolute_difference_as_percent_of_the_mean_size": 5.7, "mean_absolute_difference_in_changes_between_members_as_percent_of_their_mean_size": 6.8}, "RPBE against r²SCAN+rVV10": {"on_each_member's_sign": {"agree": 2, "disagree": 0}, "on_each_pair's_order": {"agree": 0, "disagree": 1}, "mean_difference": 0.25, "mean_absolute_difference_as_percent_of_the_mean_size": 151.9, "mean_absolute_difference_in_changes_between_members_as_percent_of_their_mean_size": 183.0}}}]}